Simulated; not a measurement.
{"step": "MoO2Cl2* + SiH3* → MoO2Cl* + SiH3Cl*", "face": "tetragonal MoSi₂(110)", "about": "Part of a network of reactions for the thermal atomic layer deposition of MoSi2 on itself. The slab was cut from the crystal at rev-vdW-DF2's lattice (a = 3.215, c = 7.867 Å), and is 6.8 Å thick, with its lowest 50% of atoms held and Mo and Si outermost. In rev-vdW-DF2 its surface energy is 8% above that of the lowest face that was tried, (112), at chemical potentials midway between those of the film's equilibria with its two neighbouring solids. In rev-vdW-DF2's tests of this slab with Cl, CO and an adatom, a finer k-mesh than the energies' moved an energy of adsorption by up to 0.005 eV (0.2%), a wider cell (where the site was the same) by 0.007 eV (0.3%), and more held layers by 0.04 eV (2.1%), where the percentages are of those energies' mean size. The film is taken to be this form of the crystal, though it may grow in another, or be amorphous.", "method": "Plane-wave PAW DFT in our DFT code. rev-vdW-DF2 made the structures and vibrations, from starts that learned potentials proposed, and r²SCAN+rVV10, optB88-vdW and RPBE are single points on those structures. optB88-vdW is close kin to rev-vdW-DF2, so their agreement shows little, and RPBE has no dispersion, so it binds large fragments too weakly. A star marks what is adsorbed. Each fragment is alone in its cell on a clean face, where a film that grows is crowded and rough. Energies are electronic, with no zero-point energy unless they say so. The slab is Mo28Si56, with its lowest 42 atoms held, in a cell of 1.25 nm² by 22.5 Å, with a dipole correction. Its k-mesh is 2×2 shifted for structures and 3×3 for energies, which are extrapolated from a Gaussian smearing of 0.2 eV. Each energy had a search for lower electronic states. rev-vdW-DF2's also tested for a magnet, and the other methods have spin only where it found one. Wavenumbers are with the slab held still, so by the reduced mass the stretch of a bond to one of its atoms is too low, by up to about half where that atom is much the lighter. Reactants and products are each at their lowest found, and apart, from runs that aren't among those timed here. For a metal complex that any cycle doses, a whole silane, H2, O2, O3 and N2O, that is only among the forms in which it lands from the gas. Atoms count as bonded within 1.22 times the sum of their covalent radii plus 0.1 Å, and hollows of different stacking aren't told apart.", "search": "The learned potential PET-MAD began 18 scans and 40 guesses with the bonds half made, and refined the lowest, which it also tried at 24 other places. Another learned potential climbed from 32 copies of the lowest tops. DFT tried 3 of the lowest paths, and a lower one may exist. Moves between sites and conformers are taken to be faster than the step. One calculator jumped between all these structures, which is the likely cause of any warning on its trajectory's energy.", "known_errors": ["Against 15 barriers of small molecules on Ru, Rh, Ir and NiAl, derived from measurements (three are those of functionals that match molecular beams, one of them RPBE), the mean absolute error was 0.41 eV (46% of the mean size) in rev-vdW-DF2, 0.50 (55%) in r²SCAN+rVV10, 0.35 (39%) in optB88-vdW and 0.16 (18%) in RPBE. On average rev-vdW-DF2 put the 7 from the gas 0.56 eV (77%) too low, the 5 splittings on the surface 0.29 eV (31%) too low and the 3 recombinations 0.28 eV (22%) too high. In rev-vdW-DF2, 29 differences between them of over 0.2 eV (0.87 on average) were 58% off, and 86% had the right sign. So rev-vdW-DF2 missed our pass mark (0.2 eV and 25%, with differences under 50% off and 85% right in sign). RPBE met it. Trends between faces are barely tested. No measured case had a halogen, a precursor or a large ligand, or was on Mo or a silicide.", "In all 26 whole reactions that were checked against tabulated enthalpies (of metal halides, carbonyls and RuO₄), all four methods put the way from the gaseous precursor to the film too far uphill, by a mean 1.6 to 1.9 eV a molecule (47% to 57% of the mean size). Their spread doesn't show this error, and how it's shared among the steps is unknown.", "A random 162 steps were searched again on PET-MAD alone, about three times as hard and from another seed. In rev-vdW-DF2 its top was over 0.1 eV lower (about 14% of a typical barrier) in 24, and that much higher in 11. Only 10 of the lower ones were converged saddles that lead to the products, and those were at most 0.5 eV lower.", "As a test of the program alone, VASP made r²SCAN+rVV10 single points on the same structures for 1099 steps of smaller fragments without spin. Its barriers differed from our DFT code's by a mean 0.004 eV (0.6% of their mean size), and by at most 0.03."], "outcome": "The top is a saddle that was converged on DFT's forces, with a negative curvature along its mode. DFT relaxations from its two sides gave the structures before and after it. Those could stop at 0.05 eV/Å, so either may be a shelf and no true minimum.", "top_above_the_reactants_eV": {"rev-vdW-DF2": 0.7, "r²SCAN+rVV10": 0.78, "optB88-vdW": 0.74, "RPBE": 0.6, "range": "0.18 eV, 26% of their mean size (0.08 eV without RPBE)"}, "reaction_energy_eV": {"rev-vdW-DF2": 0.17, "r²SCAN+rVV10": 0.24, "optB88-vdW": 0.23, "RPBE": 0.1, "range": "0.14 eV, 76% of their mean size (0.07 eV without RPBE)", "signs": "agree"}, "rates": {"about": "By transition-state theory, at kT/h over the highest in free energy of the top and the two sides, with no tunnelling, diffusion or count of equivalent paths. Where two fragments meet, a constant is per site, and is to be multiplied by both coverages. The adsorbate's atoms vibrate harmonically on a rigid slab, with imaginary modes and those under 50 cm⁻¹ raised to that, which understates the entropy of what is loosely bound.", "°C": [200, 300, 400], "forward": {"rev-vdW-DF2_zero_point_change_to_the_top_eV": -0.02, "rev-vdW-DF2_prefactor_over_the_top_at_300_°C_per_s": "3.7e+13", "log10_rate_constant_per_s": {"rev-vdW-DF2": [6.2, 7.5, 8.4], "r²SCAN+rVV10": [5.4, 6.9, 7.9], "optB88-vdW": [5.8, 7.2, 8.2], "RPBE": [7.3, 8.4, 9.2], "range": [1.9, 1.5, 1.3], "range_without_RPBE": [0.8, 0.6, 0.5]}}, "backward": {"rev-vdW-DF2_zero_point_change_to_the_top_eV": 0.0, "rev-vdW-DF2_prefactor_over_the_top_at_300_°C_per_s": "6.0e+12", "log10_rate_constant_per_s": {"rev-vdW-DF2": [7.1, 8.1, 8.8], "r²SCAN+rVV10": [7.1, 8.1, 8.8], "optB88-vdW": [7.3, 8.2, 8.9], "RPBE": [7.5, 8.4, 9.1], "range": [0.4, 0.3, 0.3], "range_without_RPBE": [0.2, 0.1, 0.1]}}}, "in_rev-vdW-DF2": {"apart": {"MoO2Cl2*": "Mo to 2 Mo and 2 Si; Cl to 1 Mo (×2); O to 1 Si; O to 1 Mo", "SiH3*": "Si to 1 Mo and 1 Si; H to 1 Mo", "MoO2Cl*": "Mo to 2 Mo and 2 Si; Cl to 1 Mo; O to 1 Mo (×2)", "SiH3Cl*": "Si to 1 Mo; H to 1 Mo; Cl to 1 Mo"}, "along_the_path": {"before": {"eV_against_the_top_on_the_structures_mesh": -0.32, "parting_Mo1–Cl3_Å": 2.46, "forming_Cl3–Si6_Å": 3.24, "bonded": "Mo to 2 Mo and 2 Si; Cl to 1 Mo (×2); O to 1 Mo; Si to 1 Mo and 2 Si; H to 1 Mo"}, "top": {"eV_against_the_top_on_the_structures_mesh": 0.0, "parting_Mo1–Cl3_Å": 3.02, "forming_Cl3–Si6_Å": 2.78, "bonded": "Mo to 2 Mo and 2 Si; Cl to 1 Mo; O to 1 Mo; Si to 1 Mo and 2 Si; H to 1 Mo"}, "after": {"eV_against_the_top_on_the_structures_mesh": -0.19, "parting_Mo1–Cl3_Å": 3.61, "forming_Cl3–Si6_Å": 2.35, "bonded": "Mo to 2 Mo and 2 Si; Cl to 1 Mo; O to 1 Mo; Si to 1 Mo; H to 1 Mo"}}, "at_the_top": {"bonds_to_the_slab_Å": {"Mo1–Si(s)": [2.52, 2.59], "Mo1–Mo(s)": [2.87, 3.22], "Cl3–Mo(s)": [2.49], "O5–Mo(s)": [2.01], "Si6–Mo(s)": [2.51], "Si6–Si(s)": [2.85, 2.88], "H9–Mo(s)": [1.87]}, "own_bonds_Å": {"Mo1–Cl2": 2.49, "Mo1–O4": 1.73, "Mo1–O5": 1.85, "Si6–H7": 1.49, "Si6–H8": 1.49, "Si6–H9": 1.67}, "bader_charge_e": -1.32, "bader_charges_e": {"Mo1": 1.59, "Cl2": -0.58, "Cl3": -0.59, "O4": -0.81, "O5": -0.94, "Si6": 1.8, "H7": -0.63, "H8": -0.63, "H9": -0.54}, "work_function_eV": {"clean": 4.45, "with_it": 5.14}, "d_band_centre_of_the_bonded_atoms_when_clean_eV": -0.11, "largest_move_of_a_slab_atom_Å": 0.16, "wavenumbers_cm-1": "116i 60 82 91 99 106 123 126 135 190 214 234 275 278 293 383 452 455 649 658 688 871 907 1250 1425 2129 2146", "structure_Å": "Mo1 0.00 0.00 2.07; Cl2 2.43 -0.14 2.57; Cl3 0.76 2.90 2.40; O4 -1.41 0.71 2.78; O5 -0.28 -1.83 2.04; Si6 1.11 5.65 2.19; H7 2.30 5.40 3.07; H8 -0.13 5.70 3.01; H9 1.32 7.25 1.78; Si(s) 1.39 -0.02 -0.11; Si(s) -1.30 0.52 -0.03; Mo(s) 0.47 2.41 -0.02; Mo(s) -0.38 -1.99 0.04; Si(s) 2.24 4.37 -0.09; Si(s) -0.48 4.86 -0.08; Mo(s) 1.30 6.80 -0.03"}}, "run_times": ["a search for a fragment's poses with the learned potential PET-MAD (89 atoms): 1,007 s on 16 vCPUs (Intel Xeon).", "a search for a step's saddles with the learned potential PET-MAD (93 atoms): 2,850 s on 16 vCPUs (Intel Xeon).", "rev-vdW-DF2 search for a saddle and its ends in our DFT code, with the learned potential PET-MAD choosing the steps, 2 runs (93 atoms): 1,711 to 2,119 s each on 16 vCPUs (Intel Xeon).", "rev-vdW-DF2 relaxation of a slab in our DFT code (84 atoms): 23 s on 16 vCPUs (AMD EPYC).", "rev-vdW-DF2 single point on a slab in our DFT code, with a search for lower electronic states, 3 runs (84 to 93 atoms): 35 to 365 s each on 16 vCPUs (AMD EPYC, Intel Xeon).", "r²SCAN+rVV10 single point on a slab in our DFT code, with a search for lower electronic states, 2 runs (84 to 93 atoms): 251 to 369 s each on 16 vCPUs (Intel Xeon).", "optB88-vdW single point on a slab in our DFT code, with a search for lower electronic states, 2 runs (84 to 93 atoms): 63 to 89 s each on 16 vCPUs (Intel Xeon).", "RPBE single point on a slab in our DFT code, with a search for lower electronic states, 2 runs (84 to 93 atoms): 37 to 101 s each on 16 vCPUs (AMD EPYC, Intel Xeon).", "searches for saddles and their ends with a learned potential, and not DFT (93 atoms): 8 s on one shared H100.", "rev-vdW-DF2 force constants of an adsorbate by finite differences in our DFT code, 2 runs (93 atoms): 785 to 912 s each on 16 vCPUs (Intel Xeon)."]}